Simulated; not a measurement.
{"formula": "C2H4N3O4PZn", "space_group": "Pca2_1", "property": "electric field gradients and quadrupole couplings", "method": {"name": "r²SCAN+rVV10", "program": "dft", "known_error": "In our tests on 74 crystals, 83 quadrupole couplings of various elements lay typically 10% from the measured ones, and within 25% four times in five, though small ones can be far off."}, "notes": ["The gradients are for atoms at rest. Vzz is the tensor's principal value of largest size. A coupling is the size of eQVzz/h, for the isotope's tabulated quadrupole moment Q (Stone, IAEA, INDC(NDS)-0833, 2021). A site's number counts its element's sites in the structure's order.", "Our tests had no ²H, and no ¹⁴N in a molecule. Where water or a CH₃, NH₃ or NH₄ group turns, a measured coupling is an average, and can be far smaller.", "The remaining notes are on the crystal's structure and ground state.", "The gap in r²SCAN+rVV10 is typically 20 to 30% too narrow, by our tests."], "structure": {"cell": {"a": 8.467, "b": 8.387, "c": 8.796}, "sites": [["Zn", "4a", 0.1727, 0.1746, 0], ["C", "4a", 0.0707, 0.471, 0.1713], ["C", "4a", 0.1818, 0.6489, 0.0307], ["P", "4a", 0.0441, 0.0384, 0.2986], ["O", "4a", 0.0127, 0.1278, 0.8469], ["O", "4a", 0.1005, 0.8591, 0.7427], ["O", "4a", 0.1182, 0.1335, 0.426], ["O", "4a", 0.1567, 0.0164, 0.1621], ["N", "4a", 0.0898, 0.6288, 0.1555], ["N", "4a", 0.1473, 0.3982, 0.0609], ["N", "4a", 0.2187, 0.5114, 0.9703], ["H", "4a", 0.0032, 0.4138, 0.2597], ["H", "4a", 0.0465, 0.7176, 0.2256], ["H", "4a", 0.1913, 0.9246, 0.7022], ["H", "4a", 0.2173, 0.7633, 0.9873]], "relaxed_in": "r²SCAN+rVV10", "starting_structure": "a measured one from the Crystallography Open Database"}, "values": {"sites": {"Zn": {"Vzz_1e21_V_per_m2": -3.09, "asymmetry": 0.53, "isotope": "67Zn", "quadrupole_coupling_size_MHz": 9.12, "highest_NQR_line_MHz": 2.61}, "C1": {"Vzz_1e21_V_per_m2": -2.49, "asymmetry": 0.47}, "C2": {"Vzz_1e21_V_per_m2": -2.66, "asymmetry": 0.22}, "P": {"Vzz_1e21_V_per_m2": 2.4, "asymmetry": 0.76}, "O1": {"Vzz_1e21_V_per_m2": 8.88, "asymmetry": 0.49, "isotope": "17O", "quadrupole_coupling_size_MHz": 5.5, "highest_NQR_line_MHz": 1.58}, "O2": {"Vzz_1e21_V_per_m2": 11.1, "asymmetry": 0.75, "isotope": "17O", "quadrupole_coupling_size_MHz": 6.84, "highest_NQR_line_MHz": 1.89}, "O3": {"Vzz_1e21_V_per_m2": 9.64, "asymmetry": 0.22, "isotope": "17O", "quadrupole_coupling_size_MHz": 5.96, "highest_NQR_line_MHz": 1.77}, "O4": {"Vzz_1e21_V_per_m2": 8.62, "asymmetry": 0.7, "isotope": "17O", "quadrupole_coupling_size_MHz": 5.34, "highest_NQR_line_MHz": 1.48}, "N1": {"Vzz_1e21_V_per_m2": -3.41, "asymmetry": 0.77, "Vzz_axis": "at 90° to the line to its nearest atom, an H", "isotope": "14N", "quadrupole_coupling_size_MHz": 1.68, "highest_NQR_line_MHz": 1.59}, "N2": {"Vzz_1e21_V_per_m2": 6.08, "asymmetry": 0.63, "Vzz_axis": "at 51° to its shortest bond (to C)", "isotope": "14N", "quadrupole_coupling_size_MHz": 3.01, "highest_NQR_line_MHz": 2.73}, "N3": {"Vzz_1e21_V_per_m2": -9.24, "asymmetry": 0.61, "Vzz_axis": "at 36° to its shortest bond (to C)", "isotope": "14N", "quadrupole_coupling_size_MHz": 4.57, "highest_NQR_line_MHz": 4.12}, "H1": {"Vzz_1e21_V_per_m2": 2.84, "asymmetry": 0.08, "isotope": "2H", "quadrupole_coupling_size_MHz": 0.196, "highest_NQR_line_MHz": 0.151}, "H2": {"Vzz_1e21_V_per_m2": 2.59, "asymmetry": 0.16, "isotope": "2H", "quadrupole_coupling_size_MHz": 0.179, "highest_NQR_line_MHz": 0.142}, "H3": {"Vzz_1e21_V_per_m2": 2.41, "asymmetry": 0.1, "isotope": "2H", "quadrupole_coupling_size_MHz": 0.167, "highest_NQR_line_MHz": 0.129}, "H4": {"Vzz_1e21_V_per_m2": 2.92, "asymmetry": 0.08, "isotope": "2H", "quadrupole_coupling_size_MHz": 0.202, "highest_NQR_line_MHz": 0.156}}}, "ground_state": {"method": "r²SCAN+rVV10", "program": "dft", "energy_above_hull_meV_per_atom": 133, "magnetic_order": "none"}, "notes_on_the_results": {"notes": ["By Löwdin's projections, N1's p orbital along the axis of Vzz holds 1.45 electrons, and the two across it 1.26 each on average; N2's p orbital along the axis of Vzz holds 1.05 electrons, and the two across it 1.44 each on average; N3's p orbital along the axis of Vzz holds 1.56 electrons, and the two across it 1.11 each on average. These counts move charge from anions to cations, so they compare only between sites with like neighbours, and to about 0.03 electron. In our tests such counts followed large changes of a gradient, but not always those of about 10%."]}, "run_times": {"this_property": ["r²SCAN+rVV10 single point with electric field gradients (60 atoms, 72 k-points): 36 s on 16 vCPUs (AMD EPYC).", "r²SCAN+rVV10 single point (60 atoms, 72 k-points): 58 s on 16 vCPUs (AMD EPYC).", "Together these used 25 vCPU-minutes."]}}